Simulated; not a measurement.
{"material": "amorphous Ge₂₁Se₄₇S₂₀Te₁₂", "nominal_atomic_percent": {"Ge": 21.0, "S": 20.0, "Se": 47.0, "Te": 12.0}, "how_its_cells_were_made": "A learned potential (a NEP) cooled 6 melts of about 100 atoms (starting temperature 1200 K) at 0.7 K/ps, under 0.3 GPa, and another, PET-MAD, annealed them. VASP, in r²SCAN+rVV10 without spin, then relaxed each glass's atoms and volume at 0 K. The melts were cooled under a load, which was chosen to bring six trial glasses near their measured densities. So fast a quench leaves more disorder than a real glass has, and the composition may really crystallise or unmix.", "cells": 6, "density": {"method": "The volume that VASP's r²SCAN+rVV10 gave after the learned potential's quench.", "known_error": "It was about 4% under the measured density in 32 chalcogenide glasses and films.", "g_per_cm3": 4.03}, "thermal_conductivity": {"method": "Calculated by the harmonic theory of Allen and Feldman, in r²SCAN+rVV10 without spin, by our plane-wave PAW DFT code. That relaxed each cell's atoms again at its volume, to 0.003 eV/Å, and found its force constants by perturbation theory, at 300 eV and Γ. They were interpolated to 4×4×4 wavevectors, with the long-ranged forces of the Born charges. A mode's diffusivity sums its couplings to the others by the heat flux, and we gave that sum's delta function a Gaussian's standard deviation of 0.41 to 0.43 meV, which is four spacings of the lower half of the modes. The modes have Bose–Einstein statistics, and the structure is frozen at every temperature. Anharmonicity, the long free paths of sound waves, any electrons' heat and a film's interfaces are left out.", "known_error": "It usually reads low, and it failed its check on changes. For about 35 chalcogenide glasses and films at room temperature, it gave a median of about 0.75 of the measured value, and 0.6 to 1.15 for eight in ten. Most bulk selenides read about 0.7, as did Ge₂Sb₂Te₅, the best-measured film, while one laboratory's films and two Te-rich glasses mostly read high. It followed the changes among bulk Ge–Ga–Se glasses, but among like tellurides it did worse than assuming none. Other temperatures are unchecked, and many such glasses soften or crystallise below 600 K.", "numerical_tests": "In tests on about ten chalcogenide cells, another k-point moved the value at 300 K by up to 4%, and the recommended 500 eV by about 1% at most. Leaving out the Born charges' forces lowered it by 2 to 6%. VASP's force constants, with our own sum, gave 7% more in one cell. Twice the atoms moved GeSe₂'s by −1 ± 3%.", "cautions": ["Some of these results are doubtful; see the notes after them."], "at_300_k_w_per_m_k": 0.129, "its_standard_error_over_the_cells": 0.004, "by_cell_at_300_k_w_per_m_k": {"1": 0.134, "2": 0.126, "3": 0.115, "4": 0.143, "5": 0.129, "6": 0.128}, "thermal_diffusivity_at_300_k_mm2_per_s": 0.102, "by_temperature_w_per_m_k": {"100 K": 0.117, "150 K": 0.124, "200 K": 0.127, "250 K": 0.128, "300 K": 0.129, "400 K": 0.13, "500 K": 0.131, "600 K": 0.131}, "notes_on_the_results": {"cautions": ["In cell 4, some interpolated modes away from Γ are imaginary, and are left out."]}}, "minimum_thermal_conductivity": {"method": "Cahill and Pohl's formula, for comparison, with the speeds of sound from Voigt's averages of VASP's r²SCAN+rVV10 elastic constants. For those a learned potential proposed how the ions follow a strain.", "known_error": "It reads high. For about 35 chalcogenides, the value at 300 K was a median 1.3 times the measured one, and 1.1 to 2.1 for eight in ten. Such cells' Young's moduli average about 14% under the measured ones, so the speeds are probably a little low.", "longitudinal_and_transverse_speeds_km_per_s": [2.17, 1.18], "at_300_k_w_per_m_k": 0.25, "at_high_temperature_w_per_m_k": 0.26}, "thermodynamics": {"method": "Our harmonic sums over the same r²SCAN+rVV10 modes of our DFT code, at constant volume.", "known_error": "They weren't checked against measurements. They leave out anharmonicity, expansion, the glass transition and the configurational entropy.", "heat_capacity_j_per_g_k": {"100 K": 0.219, "150 K": 0.265, "200 K": 0.29, "250 K": 0.305, "300 K": 0.314, "400 K": 0.323, "500 K": 0.328, "600 K": 0.33}, "vibrational_entropy_at_300_k_j_per_k_and_mole_of_atoms": 39.5, "zero_point_energy_mev_per_atom": 30.4}, "vibrations": {"method": "Our sums over the same harmonic r²SCAN+rVV10 modes and Allen–Feldman diffusivities of our DFT code, with the cells pooled. A participation ratio is 1 where all atoms share a mode's energy equally.", "known_error": "They weren't checked against measurements. In four cells of various glasses, VASP's wavenumbers agreed within about 5 cm⁻¹ (root mean square). So small a cell describes the lowest band poorly, and overstates a localised mode's participation ratio.", "columns": ["per cent of the modes", "their mean diffusivity in mm²/s", "per cent of the conductivity at 300 K", "their mean participation ratio at Γ", "per cent of the infrared intensity at Γ, by the Born charges of every cell"], "by_wavenumber_per_cm": {"0 to 50": [16.3, 0.284, 48.4, 0.39, 1.2], "50 to 100": [23.7, 0.142, 34.9, 0.39, 4.6], "100 to 150": [14.9, 0.064, 9.7, 0.28, 5.7], "150 to 200": [8.7, 0.021, 1.8, 0.11, 7.7], "200 to 250": [11.0, 0.012, 1.3, 0.08, 12.3], "250 to 300": [11.2, 0.022, 2.2, 0.1, 22.0], "300 to 350": [4.7, 0.011, 0.4, 0.05, 14.9], "350 to 400": [7.5, 0.018, 1.1, 0.06, 27.7], "400 to 450": [1.8, 0.011, 0.1, 0.05, 3.8], "450 to 500": [0.2, 0.0, 0.0, 0.02, 0.2]}}, "dielectric_response": {"method": "Perturbation theory in r²SCAN+rVV10 by our DFT code, on one shifted k-point, with the ions' part from the harmonic modes at Γ. One soft mode can dominate that part in a cell, so these are medians over every cell.", "known_error": "These weren't checked against measurements, and defect levels in a quenched cell's gap can inflate them. In 99 chalcogenide cells the electronic constant was a median 6% above that of a method in VASP, and the static one 9%. In cell 3, the program warned that the k-points may be too few for this response.", "electronic_dielectric_constant": 6.75, "static_dielectric_constant": 9.37, "mean_born_charges_e": {"Ge": 2.54, "S": -1.33, "Se": -0.75, "Te": 0.76}}, "run_times": ["r²SCAN+rVV10 relaxation, perturbation theory with a field and Allen–Feldman sums in our DFT code, 6 runs (100 atoms): 934 to 1,069 s each on 16 vCPUs (AMD EPYC)."]}